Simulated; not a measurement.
{"formula": "Ti0.75Hf0.25O2", "space_group": "Pbca", "property": "random alloy", "of": {"alloy": "Ti1-xHfxO2", "x": 0.25}, "method": {"name": "r²SCAN on a special quasirandom cell of 120 atoms, at 0 K and without the entropy of mixing; the gap is HSE06's without spin–orbit coupling, self-consistent on one k-point, plus what a dense mesh adds in the end members, and with degenerate band edges averaged", "program": "The DFT code, and icet 4.0 for the arrangement", "known_error": "In our tests on 35 oxides of early transition metals to which it gave over 4 eV, HSE06's gap was always wider than the measured one, mostly an edge of absorption, by 1.0 eV on average; in 15 alloys, mostly of tetrahedral semiconductors, its bowing was 0.2 eV off on average."}, "notes": ["A point with no name holds a band edge of an end member, and in the alloy may lie on a valley's slope.", "The distances are means over each shared site's 6 nearest atoms.", "The formation energy is relative to ω-Ti (lower in r²SCAN than its usual form), hcp Hf and O₂ molecules.", "The TiO₂ on the hull lies 14 meV per atom below its usual form, which is in space group P4_2/mnm (COD 9001681).", "Coordinates of k are in the reciprocal axes of the conventional cell."], "structure": {"cell": {"a": 5.233, "b": 9.362, "c": 5.538}, "sites": [[{"Ti": 0.75, "Hf": 0.25}, "8c", 0.1389, 0.1294, 0.0934], ["O", "8c", 0.0331, 0.7305, 0.1125], ["O", "8c", 0.1798, 0.511, 0.35]], "relaxed_in": "r²SCAN", "starting_structure": "one between the relaxed TiO2 and HfO2, both begun in the structure of TiO2, which is a measured one from the Crystallography Open Database"}, "values": {"band_gap_eV": 4.13, "band_gap_with_spin_orbit_eV": 4.13, "gap_type": "direct", "valence_top_at": "Γ", "conduction_bottom_at": "Γ", "gaps_to_the_conduction_edge_at_other_points_eV": {"near k = (0.32, 0.04, 0)": 4.28}, "bowing_at_this_x_eV": 1.51, "end_members_gaps_in_this_structure_eV": {"TiO2": 3.87, "HfO2": 6.04}, "mixing_energy_meV_per_atom": 15.7, "interaction_parameter_eV_per_shared_site": 0.252, "formation_energy_eV_per_atom": -3.415, "density_g_per_cm3": 5.51, "volume_Å3_per_atom": 11.31, "volume_above_vegards_law_percent": 0.3, "mean_nearest_neighbour_distances_Å": {"Ti–O": 1.97, "Hf–O": 2.07}}, "ground_state": {"method": "r²SCAN", "program": "dft", "energy_above_hull_meV_per_atom": 30}, "notes_on_the_results": {"notes": ["Among measured and predicted phases the hull is of TiO2 (I4_1/amd) and HfO2 (P2_1/c), and lies 14 meV per atom below the end members in this structure, from which the mixing energy is taken.", "The structure is the supercell's average, in TiO2's symmetry, and the atoms lie up to 0.17 Å from its sites. A learned potential took the relaxation's first steps, and DFT finished it."]}, "run_times": {"this_property": ["r²SCAN single point, 2 runs (24 atoms): 13 s (150 k-points) and 14 s (36 k-points, spin-polarised) on 4 vCPUs (AMD EPYC).", "r²SCAN relaxation (24 atoms, 36 k-points, 6 steps): 9 s on 16 vCPUs (AMD EPYC).", "r²SCAN single point with band energies (24 atoms, 36 k-points, bands at 70 k-points): 9 s on 16 vCPUs (AMD EPYC).", "r²SCAN single point with band energies (24 atoms, 36 k-points, bands at 4 k-points): 7 s on 4 vCPUs (AMD EPYC).", "The learned potential PET-MAD, first guess at the structure, which DFT may not use (24 atoms): 14 s on 4 vCPUs (AMD EPYC).", "r²SCAN single point, 4 runs (24 atoms): from 15 s (40 k-points) to 32 s (36 k-points, spin-polarised) on 4 vCPUs, summing to 1.7 min.", "r²SCAN relaxation, 2 runs (5 steps): 12 s (24 atoms, 36 k-points) and 3.6 min (120 atoms, 2×2×2 k-mesh) on 16 vCPUs (Intel Xeon).", "r²SCAN single point with band energies, 2 runs: 27 s (24 atoms, 36 k-points, bands at 72 k-points) and 35 s (120 atoms, 1 k-point, bands at 3 k-points) on 16 vCPUs (Intel Xeon).", "r²SCAN single point with band energies, 3 runs (24 atoms): from 7 s (5 k-points, bands at 2 k-points) to 21 s (36 k-points, bands at 4 k-points) on 4 vCPUs, summing to 39 s.", "The learned potential PET-MAD, relaxations of the shaken end members, with the choice of their supercell (120 atoms): 39 s on 4 vCPUs (Intel Xeon).", "HSE06 single point with band energies, 4 runs (24 atoms, bands at 2 k-points): from 21 s to 56 s (both of those: 5 k-points) on 16 vCPUs, summing to 2.2 min.", "icet and the learned potential PET-MAD, search for a special quasirandom structure, and its relaxation to start DFT from (120 atoms): 50 s on 4 vCPUs (Intel Xeon).", "r²SCAN+SOC single point with band energies, 2 runs (24 atoms, 5 k-points, bands at 2 k-points): 16 to 32 s each on 4 vCPUs.", "HSE06 single point with unfolded bands (120 atoms, 1 k-point, bands at 2 k-points): 37 min on 16 vCPUs (Intel Xeon).", "Together these used 12 vCPU-hours.", "Its runs, timed or not, include those on its pure end members."]}}